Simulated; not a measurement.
{"formula": "MgS", "space_group": "P6_3mc", "property": "orbital make-up of the electronic states", "method": {"name": "r²SCAN, with Löwdin's projections of the states", "program": "our DFT code", "known_error": "In our tests on 61 crystals, our DFT code and VASP agreed within 0.05 eV on a centre and 1 point on a share nine times in ten, but another choice of orbitals often changes a share by 10 to 60% of itself, and typically moves a centre by 0.1 eV, or by 0.3 for an early metal's d and 0.7 for a metal's p."}, "notes": ["Our DFT code projects the states on free atoms' orbitals, made orthogonal by Löwdin's method, and our own script averages over energy, so counts and shares are approximate.", "A shell's centre is the mean energy of the middle 80% of its filled states, over all its element's atoms, and its marks are the means around their 10% and 90% points. Its count includes its share of the bonds, so a formally empty shell has one too.", "Energies are from the valence-band top, and states are counted down to −17 eV. A shell may have gaps between its marks, so its centre is a mean and needn't be a level. Weight in a distant band can pull a mark far out, and the centre too.", "The shares of the highest filled and the lowest empty state are means over any states that are degenerate with them. Those within 0.3 eV can differ, since a flatter band nearby can outweigh that state.", "The remaining notes are on the crystal's structure and ground state.", "The gap in r²SCAN is typically 20 to 30% too narrow, by our tests."], "caution": "Some of these results are doubtful; see the notes after them.", "values": {"filled_shells": {"S 3p": {"electrons_per_atom": 5.5, "centre_eV": -1.27, "lower_mark_eV": -2.6, "upper_mark_eV": -0.4}}, "shares_within_0.3_eV_of_the_valence_band_top_percent": {"S 3p": 98, "the rest": 2}, "shares_within_0.3_eV_of_the_conduction_band_bottom_percent": {"S 3p": 4, "the rest": 96}, "shares_of_the_highest_filled_state_percent": {"S 3p": 98, "the rest": 2}, "shares_of_the_lowest_empty_state_percent": {"the rest": 100}}, "structure": {"cell": {"a": 4.011, "c": 19.543}, "sites": [["Mg", "2a", 0, 0, 0], ["Mg", "2b", "1/3", "2/3", 0.166], ["Mg", "2b", "1/3", "2/3", 0.833], ["S", "2a", 0, 0, 0.1253], ["S", "2b", "1/3", "2/3", 0.2916], ["S", "2b", "1/3", "2/3", 0.9586]], "relaxed_in": "r²SCAN", "starting_structure": "a calculated one from the Alexandria database"}, "ground_state": {"method": "r²SCAN", "program": "our DFT code", "energy_above_hull_meV_per_atom": 29, "magnetic_order": "none"}, "notes_on_the_results": {"notes": ["The rest of the states lies in shells that aren't named, such as most elements' outer s, or in no orbital, as between the atoms. At the conduction-band bottom it is so large that the named shells are a poor description. Most metals' empty p shells aren't projected on, so their neighbours' counts and shares take in part of that weight.", "The remaining notes are on the crystal's structure and ground state.", "The crystal lies 29 meV per atom above another structure of this formula, a measured one (COD 9008672) in space group Fm-3m."]}, "run_times": {"this_property": ["Our DFT code, r²SCAN single point with density of states (12 atoms, 147 k-points, 768-point k-mesh for the density of states): 17 s on 16 vCPUs (AMD EPYC)."]}}